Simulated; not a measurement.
{"formula": "Ti4RhN2", "space_group": "Cmcm", "property": "electric field gradients and quadrupole couplings", "method": {"name": "r²SCAN", "program": "dft", "known_error": "In our tests on 74 crystals, 83 quadrupole couplings of various elements lay typically 10% from the measured ones, and within 25% four times in five, though small ones can be far off."}, "notes": ["The gradients are for atoms at rest. Vzz is the tensor's principal value of largest size. A coupling is the size of eQVzz/h, for the isotope's tabulated quadrupole moment Q (Stone, IAEA, INDC(NDS)-0833, 2021). A site's number counts its element's sites in the structure's order."], "caution": "Some of these results are doubtful; see the notes after them.", "structure": {"cell": {"a": 3.017, "b": 10.379, "c": 10.971}, "sites": [["Ti", "4a", 0, 0, 0], ["Ti", "4c", 0, 0.4176, 0.25], ["Ti", "8f", 0, 0.2632, 0.6054], ["Rh", "4c", 0, 0.1072, 0.25], ["N", "8f", 0, 0.3662, 0.0589]], "relaxed_in": "r²SCAN", "starting_structure": "a calculated one from the Alexandria database"}, "values": {"sites": {"Ti1": {"Vzz_1e21_V_per_m2": 2.81, "asymmetry": 0.34, "isotope": "49Ti", "quadrupole_coupling_size_MHz": 16.8, "highest_NQR_line_MHz": 3.56}, "Ti2": {"Vzz_1e21_V_per_m2": 1.68, "asymmetry": 0.2, "isotope": "49Ti", "quadrupole_coupling_size_MHz": 10.1, "highest_NQR_line_MHz": 2.15}, "Ti3": {"Vzz_1e21_V_per_m2": -1.39, "asymmetry": 0.82, "isotope": "49Ti", "quadrupole_coupling_size_MHz": 8.33, "highest_NQR_line_MHz": 1.66}, "Rh": {"Vzz_1e21_V_per_m2": -9.17, "asymmetry": 0.8}, "N": {"Vzz_1e21_V_per_m2": 0.09, "asymmetry": 0.42, "Vzz_axis": "towards a neighbouring Ti", "isotope": "14N", "quadrupole_coupling_size_MHz": 0.044, "highest_NQR_line_MHz": 0.038}}}, "ground_state": {"method": "r²SCAN", "program": "dft", "energy_above_hull_meV_per_atom": 31, "magnetic_order": "none"}, "notes_on_the_results": {"notes": ["By Löwdin's projections, N's p orbital along the axis of Vzz holds 1.43 electrons, and the two across it 1.43 each on average. These counts move charge from anions to cations, so they compare only between sites with like neighbours, and to about 0.03 electron. In our tests an imbalance of under 0.2 electron followed the gradient poorly.", "At Ti1, Ti2, Ti3 and Rh, a coarser mesh of k-points may change the gradient by up to a quarter, or by 0.04 × 10²¹ V/m² where it is small.", "Where the asymmetry is near 1, Vzz's sign and axis say little."]}, "run_times": {"this_property": ["r²SCAN single point with electric field gradients, 2 runs (14 atoms): 11 s (576 k-points) and 21 s (1,176 k-points) on 16 vCPUs (AMD EPYC).", "r²SCAN single point (14 atoms, 576 k-points): 15 s on 16 vCPUs (AMD EPYC).", "Together these used 13 vCPU-minutes."]}}